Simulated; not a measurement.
{"formula": "BaV2O6", "space_group": "C2/m", "property": "orbital make-up of the electronic states", "method": {"name": "r²SCAN, with Löwdin's projections of the states", "program": "our DFT code", "known_error": "In our tests on 61 crystals, our DFT code and VASP agreed within 0.05 eV on a centre and 1 point on a share nine times in ten, but another choice of orbitals often changes a share by 10 to 60% of itself, and typically moves a centre by 0.1 eV, or by 0.3 for an early metal's d and 0.7 for a metal's p."}, "notes": ["Our DFT code projects the states on free atoms' orbitals, made orthogonal by Löwdin's method, and our own script averages over energy, so counts and shares are approximate.", "A shell's centre is the mean energy of the middle 80% of its filled states, over all its element's atoms, and its marks are the means around their 10% and 90% points. Its count includes its share of the bonds, so a formally empty shell has one too.", "What a shell has below the lowest energy that is counted, as in the 2s bands of N, O and F, is left out, so its count can be short.", "Energies are from the valence-band top, and states are counted down to −12 eV, or −17 for Ba 5p. A shell may have gaps between its marks, so its centre is a mean and needn't be a level. Weight in a distant band can pull a mark far out, and the centre too.", "The shares of the highest filled and the lowest empty state are means over any states that are degenerate with them. Those within 0.3 eV can differ, since a flatter band nearby can outweigh that state.", "The rest of the states lies in shells that aren't named, such as most elements' outer s, or in no orbital, as between the atoms. Most metals' empty p shells aren't projected on, so their neighbours' counts and shares take in part of that weight.", "The empty d shell of Ba is projected on for the shares, and not for the counts.", "The d shell of Ba is wide enough to take in part of the neighbours' states, so its weight in the filled states can be too high.", "These states are calculated without spin–orbit coupling, which would split Ba 5p.", "The remaining notes are on the crystal's structure and ground state.", "In our tests on thirteen oxides of pentavalent V, the gap in r²SCAN was from 13% narrower than the measured one to 30% wider, and more often wider."], "structure": {"cell": {"a": 11.027, "b": 3.754, "c": 7.477, "beta": 102.52}, "sites": [["Ba", "2a", 0, 0, 0], ["V", "4i", 0.2341, 0, 0.6564], ["O", "4i", 0.0984, 0, 0.7062], ["O", "4i", 0.2485, 0, 0.4015], ["O", "4i", 0.3436, 0, 0.8507]], "relaxed_in": "r²SCAN", "starting_structure": "a guess, made by putting other elements into another crystal's structure, and relaxing or resizing it with learned potentials"}, "values": {"filled_shells": {"Ba 5p": {"electrons_per_atom": 5.9, "centre_eV": -9.85, "lower_mark_eV": -10.2, "upper_mark_eV": -8.6}, "V 3d": {"electrons_per_atom": 2.9, "centre_eV": -2.81, "lower_mark_eV": -4.1, "upper_mark_eV": -1.5}, "O 2p": {"electrons_per_atom": 4.8, "centre_eV": -1.81, "lower_mark_eV": -3.7, "upper_mark_eV": -0.2}}, "shares_within_0.3_eV_of_the_valence_band_top_percent": {"O 2p": 97, "Ba 5d": 1, "V 3d": 1, "the rest": 2}, "shares_within_0.3_eV_of_the_conduction_band_bottom_percent": {"V 3d": 77, "O 2p": 17, "Ba 5d": 2, "the rest": 3}, "shares_of_the_highest_filled_state_percent": {"O 2p": 96, "V 3d": 1, "the rest": 3}, "shares_of_the_lowest_empty_state_percent": {"V 3d": 79, "O 2p": 14, "Ba 5d": 3, "the rest": 3}}, "ground_state": {"method": "r²SCAN", "program": "our DFT code", "energy_above_hull_meV_per_atom": 72, "magnetic_order": "none"}, "notes_on_the_results": {"notes": ["The highest energy at which Ba 5p holds most of the states is −9.59 eV, and the next band begins 4.80 eV above that.", "The remaining notes are on the crystal's structure and ground state.", "The crystal lies 72 meV per atom above another structure of this formula, one from the Materials Project in space group C222."]}, "run_times": {"this_property": ["Our DFT code, r²SCAN single point with density of states, 2 runs (9 atoms, 196 k-points, 2,048-point k-mesh for the density of states): 13 to 21 s each on 16 vCPUs (AMD EPYC).", "Of these, the runs added for the analysis of the shells (methods run: r²SCAN) used 3.5 vCPU-minutes.", "Of these, the runs added for the analysis of the band edges (methods run: r²SCAN) used 5.6 vCPU-minutes.", "A calculation may also rest on runs that weren't added for it."]}}